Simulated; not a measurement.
{"material": "amorphous SiO₂/largely crystalline HfO₂ with an oxide layer of 75% Ce and 25% Eu", "family": "dipole layers between amorphous silica and largely crystalline hafnia", "design": {"dopant": "Eu", "codopant": "Ce", "share": 75}, "added_cations_1e14_per_cm2": {"Ce": 5.44, "Eu": 1.81}, "method": "Learned potentials made this structure. NEP89 quenched the two films, and PET-MAD relaxed them, and then, with every mass set to 25 u, melted the middle of the stack at 5000 K, held it at 3200 K for 4.5 ps, cooled it to 1400 K in 9 ps and then to 100 K, and relaxed it. r²SCAN in VASP at 420 eV (PAW, Γ point, dipole correction) then relaxed it for up to 12 steps, towards 0.12 eV/Å. Atoms tagged 0 stayed where the potentials put them, and those tagged 2 moved as one body. A threshold shift is the vacuum step of a blank, which is the same stack with a layer of HfO₂, less this stack's. The learned potential is poor for open 4f shells, so it melted Y in place of Eu, and only the DFT relaxation tells the two apart. There Eu is trivalent, with its 4f electrons held in the core, so their levels are left out of the gap. Our DFT code has no PAW file of Eu, Gd or Yb with 4f in the core, so VASP calculated these cells. The undoped ones are our DFT code's.", "check_against_measurements": "This method missed its check: for six elements, differences between mean shifts were 0.32 V off, where 0.25 was allowed and predicting no change gives 0.44. That supports a large change's direction, and not its size. The other quantities are unchecked. No measured shift was compared for Ce. No measured shift was compared for Eu.", "limits": "There is no silicon channel, gate metal or fixed charge, and the layer was put at the interface by hand. The potentials have no explicit long-range electrostatics. PET-MAD's energies favour large dipoles more than r²SCAN's do, so it probably exaggerates differences between layers. The slab's free faces can set its gap. The melt's height is fixed by an assumed volume for each oxide, which the added thickness mostly repeats.", "note": "This is one small glass. Its step scatters from glass to glass by 0.6 to 1.2 V, depending on the layer, so only the mean of many is a prediction. A state's shares are of its weight inside VASP's PAW spheres, and another division would give other shares.", "zero_of_the_shifts": "The blank only adds HfO₂ to HfO₂, which should shift nothing, yet its vacuum step lies 0.26 ± 0.05 V from that of the stack with no layer, for an unknown cause. So the zero of these shifts is unsure by about that much, and those from the blank were mostly more negative than the measured ones.", "threshold_shift_of_all_cells_V": {"mean": -0.483, "standard_error": 0.062, "cells": 123, "mean_from_the_stack_with_no_layer": -0.203}, "r2SCAN": {"vacuum_step_hafnia_less_silica_eV": -0.62, "slab_gap_eV": 0.988, "highest_filled_state_shares": {"O": 0.93, "Si": 0.0, "Hf": 0.04, "Eu": 0.01, "Ce": 0.02}, "lowest_empty_state_shares": {"O": 0.01, "Si": 0.0, "Hf": 0.0, "Eu": 0.0, "Ce": 0.99}, "threshold_shift_V": -0.719, "largest_force_left_eV_per_angstrom": 0.283, "dopants": {"Ce": {"effective_coordination_number": 5.08, "oxygen_bond_angstrom": 2.227, "share_of_its_oxygens_on_Si": 0.32, "share_of_its_oxygens_on_Hf": 0.68}, "Eu": {"effective_coordination_number": 5.78, "oxygen_bond_angstrom": 2.319, "share_of_its_oxygens_on_Si": 0.15, "share_of_its_oxygens_on_Hf": 0.85}}, "Si_O_Si_bridges": 40, "oxygens_on_one_Si": 16, "O_O_bonds": 0}, "structure_from_the_learned_potentials": {"cell_angstrom": [10.5, 10.5, 30.0], "elements": "O Si O O O O Si O O O Si O O O Si O O Si O Si O Si O O O Si O Si Si O Si Si O O O O Si O O O O O Si O O O O O Si Si Si Si O O O O O O O O Si O O Si Si Si O O Si O Si O Hf O O O Hf Hf Hf O O O Hf Hf O O O Hf Hf O O Hf O O O O Hf O O Hf Hf Hf O O O O O O Hf O Hf O O O O O Hf O Hf Hf O Hf O Hf O O O O O O Hf O Hf O O O O O Hf Hf O O O O Eu Ce O O O O Ce O O O Ce O Ce O O O O O Eu O Ce Ce O", "tags": "10101111011001011011101010001011110111000010000100101010010000010110110022222221112212211212111112211222112221112121212121212121221122121211121111111111111111111111111", "positions_angstrom": [[6.832, 2.722, 13.952], [9.276, 6.598, 9.05], [9.839, 7.846, 15.803], [2.996, 5.014, 5.333], [3.691, 2.205, 13.255], [7.12, 10.226, 10.936], [1.537, 9.544, 12.239], [0.241, 2.682, 11.344], [1.563, 6.036, 7.064], [8.7, 6.506, 10.556], [10.371, 1.656, 12.559], [9.256, 2.443, 7.617], [2.486, 1.594, 9.057], [2.663, 10.452, 11.442], [8.118, 1.306, 7.506], [6.726, 2.381, 11.27], [0.929, 8.204, 11.411], [5.619, 5.34, 8.604], [5.198, 6.958, 13.847], [3.359, 0.557, 10.087], [0.263, 0.096, 12.158], [3.418, 9.474, 7.587], [2.854, 6.727, 12.271], [8.483, 7.932, 8.531], [4.318, 4.726, 12.956], [4.455, 5.193, 6.036], [5.246, 6.572, 5.673], [1.819, 4.564, 6.4], [3.787, 6.193, 13.491], [4.248, 5.209, 7.694], [6.225, 6.701, 15.132], [1.108, 3.785, 10.515], [7.056, 5.394, 14.543], [8.276, 4.145, 12.344], [0.328, 7.123, 8.996], [8.68, 9.932, 16.393], [7.669, 2.668, 12.538], [0.884, 5.374, 10.948], [0.644, 3.569, 8.904], [4.739, 2.2, 7.75], [10.146, 8.079, 6.622], [4.772, 8.794, 7.011], [8.589, 8.778, 15.247], [6.522, 4.073, 8.085], [7.016, 1.912, 6.472], [3.622, 9.763, 9.19], [6.17, 6.789, 8.132], [4.857, 1.104, 10.332], [5.922, 2.996, 6.994], [5.887, 7.631, 6.758], [6.485, 1.084, 10.316], [8.675, 8.676, 7.106], [2.752, 3.347, 15.81], [8.685, 10.321, 7.155], [2.66, 3.508, 11.046], [0.257, 4.085, 6.297], [2.465, 3.141, 6.921], [1.827, 8.987, 13.731], [2.119, 8.528, 7.44], [7.323, 1.287, 8.921], [10.026, 3.853, 7.75], [3.101, 0.407, 6.854], [5.366, 3.873, 5.734], [3.12, 3.581, 12.641], [0.922, 7.451, 7.503], [7.081, 3.844, 15.162], [1.865, 4.204, 13.452], [9.201, 5.213, 8.151], [1.233, 6.626, 11.947], [5.582, 5.358, 10.198], [3.167, 1.871, 7.602], [7.318, 8.254, 6.268], [9.728, 2.461, 23.138], [8.374, 9.465, 24.598], [3.123, 5.961, 24.608], [8.373, 5.96, 24.6], [9.741, 5.96, 23.131], [7.072, 4.208, 24.237], [9.741, 9.462, 23.129], [1.627, 9.817, 20.773], [10.273, 0.419, 18.506], [6.648, 8.5, 20.036], [1.826, 7.711, 24.238], [7.078, 7.712, 24.229], [9.631, 6.104, 21.074], [8.315, 0.725, 22.648], [5.924, 2.463, 24.666], [1.205, 7.394, 14.977], [0.117, 0.688, 20.482], [3.065, 4.203, 22.657], [0.315, 2.143, 14.005], [1.819, 0.713, 24.245], [5.701, 3.621, 15.993], [4.916, 8.572, 17.988], [7.492, 3.207, 19.391], [4.087, 9.207, 21.031], [3.454, 0.506, 20.466], [0.671, 2.461, 24.667], [5.594, 4.209, 22.853], [8.434, 7.747, 20.45], [8.667, 4.392, 20.475], [4.489, 5.961, 23.135], [0.345, 4.209, 22.855], [5.933, 5.966, 24.658], [2.28, 3.959, 18.522], [4.165, 2.315, 17.666], [3.078, 7.713, 22.654], [5.593, 0.715, 22.853], [4.477, 2.462, 23.144], [9.706, 2.457, 20.98], [2.148, 1.923, 17.793], [1.665, 5.616, 20.421], [5.934, 9.46, 24.659], [5.347, 0.557, 19.568], [5.604, 7.713, 22.841], [4.89, 4.444, 19.047], [7.072, 0.714, 24.236], [4.216, 6.052, 21.008], [4.488, 9.463, 23.137], [3.449, 9.521, 16.926], [3.115, 2.464, 24.626], [0.922, 5.586, 18.441], [8.316, 4.202, 22.649], [5.691, 2.433, 19.013], [0.682, 5.965, 24.662], [2.861, 10.476, 18.524], [3.122, 9.464, 24.609], [5.523, 6.331, 16.53], [0.345, 0.716, 22.854], [3.064, 0.725, 22.658], [10.26, 9.047, 17.601], [0.481, 2.571, 16.844], [1.82, 4.208, 24.244], [8.365, 2.463, 24.617], [9.833, 4.425, 18.796], [0.356, 7.712, 22.845], [8.641, 8.38, 18.506], [8.328, 7.713, 22.644], [3.277, 4.356, 20.403], [0.894, 3.692, 15.165], [0.597, 7.572, 18.836], [0.681, 9.458, 24.66], [1.656, 8.634, 16.571], [6.999, 1.37, 17.739], [8.942, 2.5, 17.708], [4.429, 1.737, 15.26], [8.879, 9.219, 13.741], [9.534, 9.478, 21.001], [1.811, 1.789, 19.909], [0.93, 5.522, 16.317], [6.672, 9.786, 18.125], [2.998, 6.358, 14.904], [7.379, 5.941, 19.998], [7.176, 7.978, 15.39], [3.856, 4.908, 16.987], [2.653, 0.746, 16.11], [2.28, 7.783, 20.561], [4.294, 2.524, 20.87], [7.177, 7.7, 12.331], [8.754, 1.482, 12.564], [0.392, 6.557, 13.331], [3.13, 6.428, 18.325], [5.467, 6.757, 19.302], [8.477, 3.591, 15.9], [8.624, 8.941, 11.66], [6.944, 5.718, 11.817], [5.094, 10.356, 16.024]]}, "structure_after_r2SCAN": {"cell_angstrom": [10.5, 10.5, 30.0], "elements": "O Si O O O O Si O O O Si O O O Si O O Si O Si O Si O O O Si O Si Si O Si Si O O O O Si O O O O O Si O O O O O Si Si Si Si O O O O O O O O Si O O Si Si Si O O Si O Si O Hf O O O Hf Hf Hf O O O Hf Hf O O O Hf Hf O O Hf O O O O Hf O O Hf Hf Hf O O O O O O Hf O Hf O O O O O Hf O Hf Hf O Hf O Hf O O O O O O Hf O Hf O O O O O Hf Hf O O O O Eu Ce O O O O Ce O O O Ce O Ce O O O O O Eu O Ce Ce O", "tags": "10101111011001011011101010001011110111000010000100101010010000010110110022222221112212211212111112211222112221112121212121212121221122121211121111111111111111111111111", "positions_angstrom": [[6.738, 2.882, 13.815], [9.276, 6.598, 9.05], [9.712, 7.954, 15.632], [2.996, 5.014, 5.333], [3.676, 2.306, 13.115], [7.062, 10.265, 10.923], [1.462, 9.571, 12.159], [0.238, 2.691, 11.279], [1.563, 6.036, 7.064], [8.681, 6.515, 10.541], [10.332, 1.672, 12.476], [9.256, 2.443, 7.617], [2.486, 1.594, 9.057], [2.615, 10.46, 11.404], [8.118, 1.306, 7.506], [6.712, 2.452, 11.189], [0.837, 8.254, 11.315], [5.619, 5.34, 8.604], [5.102, 7.128, 13.691], [3.342, 0.563, 10.078], [0.195, 0.123, 12.032], [3.418, 9.474, 7.587], [2.776, 6.796, 12.124], [8.483, 7.932, 8.531], [4.272, 4.842, 12.888], [4.455, 5.193, 6.036], [5.246, 6.572, 5.673], [1.819, 4.564, 6.4], [3.713, 6.32, 13.361], [4.248, 5.209, 7.694], [6.136, 6.885, 14.968], [1.089, 3.828, 10.485], [6.988, 5.57, 14.387], [8.301, 4.202, 12.265], [0.328, 7.123, 8.996], [8.634, 10.125, 16.15], [7.651, 2.742, 12.454], [0.793, 5.402, 10.89], [0.644, 3.569, 8.904], [4.739, 2.2, 7.75], [10.146, 8.079, 6.622], [4.772, 8.794, 7.011], [8.513, 8.933, 15.063], [6.522, 4.073, 8.085], [7.016, 1.912, 6.472], [3.622, 9.763, 9.19], [6.17, 6.789, 8.132], [4.827, 1.133, 10.338], [5.922, 2.996, 6.994], [5.887, 7.631, 6.758], [6.446, 1.122, 10.292], [8.675, 8.676, 7.106], [2.645, 3.476, 15.616], [8.685, 10.321, 7.155], [2.664, 3.613, 10.936], [0.257, 4.085, 6.297], [2.465, 3.141, 6.921], [1.746, 9.012, 13.639], [2.119, 8.528, 7.44], [7.323, 1.287, 8.921], [10.026, 3.853, 7.75], [3.101, 0.407, 6.854], [5.366, 3.873, 5.734], [3.095, 3.685, 12.533], [0.922, 7.451, 7.503], [7.032, 4.015, 15.013], [1.792, 4.282, 13.286], [9.201, 5.213, 8.151], [1.147, 6.674, 11.853], [5.549, 5.36, 10.192], [3.167, 1.871, 7.602], [7.318, 8.254, 6.268], [9.624, 2.588, 22.829], [8.269, 9.591, 24.29], [3.018, 6.087, 24.3], [8.269, 6.087, 24.291], [9.637, 6.086, 22.823], [6.967, 4.335, 23.929], [9.636, 9.588, 22.821], [1.543, 9.958, 20.478], [10.128, 0.524, 18.28], [6.592, 8.677, 19.789], [1.722, 7.837, 23.93], [6.974, 7.838, 23.921], [9.545, 6.224, 20.777], [8.21, 0.851, 22.34], [5.819, 2.589, 24.358], [1.074, 7.423, 14.889], [0.03, 0.823, 20.229], [2.96, 4.33, 22.349], [0.317, 2.14, 13.908], [1.714, 0.839, 23.937], [5.684, 3.812, 15.887], [4.743, 8.754, 17.766], [7.364, 3.324, 19.178], [3.986, 9.32, 20.711], [3.352, 0.636, 20.184], [0.566, 2.588, 24.359], [5.489, 4.335, 22.545], [8.368, 7.87, 20.158], [8.56, 4.526, 20.204], [4.384, 6.088, 22.827], [0.241, 4.335, 22.546], [5.829, 6.093, 24.349], [2.17, 4.09, 18.274], [4.075, 2.447, 17.402], [2.973, 7.84, 22.345], [5.488, 0.842, 22.545], [4.372, 2.589, 22.836], [9.617, 2.586, 20.682], [2.077, 2.063, 17.523], [1.555, 5.73, 20.163], [5.83, 9.586, 24.351], [5.237, 0.705, 19.294], [5.499, 7.839, 22.533], [4.759, 4.564, 18.788], [6.967, 0.84, 23.928], [4.085, 6.164, 20.729], [4.384, 9.589, 22.829], [3.316, 9.661, 16.653], [3.01, 2.59, 24.318], [0.795, 5.694, 18.234], [8.211, 4.328, 22.341], [5.578, 2.591, 18.751], [0.577, 6.091, 24.354], [2.759, 10.63, 18.244], [3.018, 9.59, 24.301], [5.454, 6.512, 16.368], [0.24, 0.842, 22.546], [2.959, 0.851, 22.35], [10.149, 9.173, 17.398], [0.41, 2.674, 16.609], [1.716, 4.335, 23.936], [8.261, 2.589, 24.309], [9.722, 4.534, 18.534], [0.251, 7.838, 22.536], [8.495, 8.505, 18.209], [8.224, 7.84, 22.336], [3.159, 4.464, 20.146], [0.791, 3.793, 14.971], [0.424, 7.676, 18.62], [0.576, 9.585, 24.352], [1.525, 8.75, 16.398], [6.812, 1.538, 17.423], [8.86, 2.55, 17.505], [4.448, 1.864, 15.112], [8.846, 9.32, 13.548], [9.468, 9.592, 20.699], [1.715, 1.922, 19.631], [0.819, 5.635, 16.109], [6.536, 9.933, 17.897], [2.921, 6.476, 14.769], [7.312, 6.083, 19.71], [7.078, 8.175, 15.183], [3.741, 5.043, 16.757], [2.596, 0.884, 15.842], [2.162, 7.915, 20.292], [4.185, 2.649, 20.58], [7.16, 7.738, 12.225], [8.71, 1.541, 12.513], [0.297, 6.623, 13.233], [2.963, 6.576, 18.068], [5.366, 6.912, 19.037], [8.464, 3.742, 15.66], [8.607, 8.964, 11.509], [6.911, 5.75, 11.801], [5.01, 10.432, 15.774]]}, "run_times": ["melt and quench of 2 cells with the learned potential PET-MAD, 64 runs (167 atoms): 2,068 to 5,262 s each on 4 vCPUs (AMD EPYC, Intel Xeon).", "r²SCAN relaxation in VASP, 128 runs (167 atoms): 1,281 to 13,931 s each on 16 vCPUs (AMD EPYC, Intel Xeon).", "HSE06 single point in VASP, 4 runs (167 atoms): 1,666 to 3,541 s each on 16 vCPUs (AMD EPYC, Intel Xeon)."]}